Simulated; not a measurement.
{"formula": "Pb4(BO3)2(SO4)", "space_group": "P2_1/c", "property": "relaxed structure and ground state", "method": {"name": "SCAN", "program": "VASP 6.6.1", "in_general": "The crystal is relaxed with density functional theory in VASP, a plane-wave PAW code, using SCAN, a meta-GGA functional, with spin. DFT starts from a learned potential's guess (PET-MAD or PET-OMat) where that lies near the starting structure, and from the starting structure too where the guess goes far. A few collinear magnetic orders are tried wherever a moment survives, and the relaxation keeps the starting symmetry unless such an order lowers it. All this is at 0 K, for perfectly ordered crystals, without zero-point energy, spin–orbit coupling, a Hubbard U or long-range dispersion forces. VASP gives the energies, forces and stresses, and our own optimiser moves the atoms and the cell, with the stress corrected for the finite cutoff.", "caveats": ["Spin–orbit coupling, which is left out, may narrow this gap. In our tests on 186 insulators with lead, pooled over methods from PBE and r²SCAN to hybrids and G₀W₀, it took 0.3 eV off the gap in the median, and up to 1.4."]}, "structure": {"cell": {"a": 6.959, "b": 15.866, "c": 9.561, "beta": 109.77}, "sites": [["Pb", "4e", -0.0014, 0.1809, 0.4239], ["Pb", "4e", 0.1361, 0.062, 0.7955], ["Pb", "4e", 0.3516, 0.0695, 0.201], ["Pb", "4e", 0.454, 0.6721, 0.9094], ["B", "4e", 0.2015, 0.2446, 0.2261], ["B", "4e", 0.2665, 0.5033, 1], ["S", "4e", 0.2881, 0.6329, 0.5082], ["O", "4e", 0.0544, 0.2016, 0.7407], ["O", "4e", 0.0912, 0.597, 0.5037], ["O", "4e", 0.1845, 0.5094, 0.8467], ["O", "4e", 0.2317, 0.0665, 0.574], ["O", "4e", 0.2562, 0.2437, 0.1019], ["O", "4e", 0.2808, 0.1831, 0.334], ["O", "4e", 0.3016, 0.7236, 0.5511], ["O", "4e", 0.3117, 0.625, 0.3608], ["O", "4e", 0.3862, 0.5689, 0.0754], ["O", "4e", 0.457, 0.5887, 0.6231]], "relaxed_in": "SCAN", "starting_structure": "a measured one from the Crystallography Open Database", "before_relaxation": {"space_group": "P2_1/c", "cell": {"a": 6.936, "b": 15.878, "c": 9.605, "beta": 110.77}, "sites": [["Pb", "4e", 0.0065, 0.1779, 0.4249], ["Pb", "4e", 0.1447, 0.0603, 0.7964], ["Pb", "4e", 0.3497, 0.0714, 0.2047], ["Pb", "4e", 0.4379, 0.6756, 0.9053], ["B", "4e", 0.2041, 0.2479, 0.2257], ["B", "4e", 0.263, 0.5039, 0.9989], ["S", "4e", 0.2847, 0.6338, 0.512], ["O", "4e", 0.0576, 0.1973, 0.7388], ["O", "4e", 0.0853, 0.5986, 0.4966], ["O", "4e", 0.1791, 0.5066, 0.8438], ["O", "4e", 0.2309, 0.0648, 0.5754], ["O", "4e", 0.2607, 0.2471, 0.1042], ["O", "4e", 0.2796, 0.1848, 0.3329], ["O", "4e", 0.2956, 0.7232, 0.5596], ["O", "4e", 0.3177, 0.631, 0.369], ["O", "4e", 0.3844, 0.5701, 0.0724], ["O", "4e", 0.4489, 0.589, 0.6284]]}}, "values": {"volume_Å3_per_atom": 14.61, "density_g_per_cm3": 6.97, "formation_energy_eV_per_atom": -1.766, "band_gap_eV": 3.3, "least_direct_gap_eV": 3.45, "magnetic_order": "none"}, "measured": ["Measured at 294 K: a = 6.936 Å, b = 15.878 Å, c = 9.605 Å and β = 110.77° (Ruan et al., Journal of Solid State Chemistry, 2018; COD 1561146). The relaxed volume is 0.4% larger. In the measured cell, the relaxed fractional coordinates put every atom within 0.13 Å of its measured place."], "notes_on_the_results": {"notes": ["Relaxed Pb₄(BO₃)₂(SO₄): space group P2_1/c, 68 atoms in the primitive cell, 14.61 Å³ per atom, 6.97 g/cm³", "Neighbours: Pb1 has 7 O at 2.34 to 2.98 Å [1 more O at 3.22 Å]. Pb2 and Pb4 have 5 O at 2.30 to 2.92 Å [more O from 3.05 Å]. Pb3 has 6 O (3 at 2.29 to 2.44 and 3 at 2.75 to 2.92 Å) [1 more O at 3.07 Å]. B1 and B2 have 3 O at 1.36 to 1.39 Å. S has 4 O (1 at 1.47, 1 at 1.48 and 2 at 1.49 Å). O1 has 1 B at 1.38 Å and 3 Pb (1 at 2.30, 1 at 2.67 and 1 at 2.94 Å). O2 has 1 S at 1.47 Å and 1 Pb at 2.92 Å (S–O–Pb 139°). O3 and O9 have 1 B at 1.37 to 1.38 Å and 2 Pb at 2.29 to 2.44 Å. O4 and O6 have 1 B at 1.38 to 1.39 Å and 3 Pb at 2.35 to 2.72 Å. O5 has 1 B at 1.36 Å and 3 Pb (1 at 2.34, 1 at 2.45 and 1 at 2.92 Å). O7 and O10 have 1 S at 1.49 Å and 2 Pb at 2.58 to 2.79 Å. O8 has 1 S at 1.48 Å and 2 Pb at 2.75 and 2.98 Å. The shortest Pb–B distance is 2.90 Å and Pb–Pb 3.60 Å.", "Formation energy: −1.766 eV per atom, from fcc Pb (space group Fm-3m), α-rhombohedral B (space group R-3m), orthorhombic S₈ (space group Fddd) and O₂ molecules.", "Magnetism: no moments survive from a start with parallel spins.", "Band gap (SCAN): 3.30 eV, indirect, from the zone-boundary point k = (0, 0.5, 0.5) to Γ. The least direct gap is 3.45 eV, at Γ. Spin–orbit coupling, which is left out, may narrow this gap. In our tests on 186 insulators with lead, pooled over methods from PBE and r²SCAN to hybrids and G₀W₀, it took 0.3 eV off the gap in the median, and up to 1.4. Here k is in the reciprocal axes of the conventional cell."]}, "run_times": {"this_calculation": ["The learned potential PET-MAD, first guess at the structure, which DFT may not use (68 atoms): 17 s on 4 vCPUs (Intel Xeon).", "VASP, SCAN single point (68 atoms, 6 k-points, spin-polarised, light settings): 20 min on 16 vCPUs (AMD EPYC).", "The learned potential PET-OMat, finite-difference Hessian to precondition DFT's relaxation, 2 runs (68 atoms): 24 s each on 4 vCPUs.", "VASP, SCAN relaxation (68 atoms, 6 k-points, 23 steps): 3.4 h on 16 vCPUs (Intel Xeon).", "VASP, SCAN relaxation (68 atoms, 24 k-points, 16 steps): 3.3 h on 32 vCPUs (Intel Xeon).", "VASP, SCAN single point with band energies (68 atoms, 12 k-points, bands at 74 k-points): 2.1 h on 16 vCPUs (AMD EPYC).", "Together these used 199 vCPU-hours."]}}